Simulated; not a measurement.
{"formula": "Ba8Pt3As", "space_group": "R-3m", "property": "Bader charges", "method": {"name": "r²SCAN+rVV10, with Bader's analysis of the density", "program": "our DFT code", "known_error": "In our tests on over 100 crystals, our DFT code's and VASP's mean charges of an element differed by 0.01 e in the median, and by about 0.3 e at most, in perchlorates, where our DFT code's match a calculation with all the electrons."}, "notes": ["A Bader charge is not an oxidation state: in a salt it's usually smaller, and in an alloy it also counts how the atoms share the space.", "Our own script averages the atoms' charges, and gives any maximum of the density on a bond between two like atoms of a non-metal or metalloid to those atoms.", "Electrons between the atoms, as in an electride, count as an atom's unless the density has a maximum there.", "The values leave out spin–orbit coupling."], "values": {"mean_charges_e": {"Ba": 0.9, "Pt": -1.75, "As": -1.85}, "mean_basin_volumes_Å3": {"Ba": 46.6, "Pt": 45.0, "As": 46.3}, "electrons_outside_the_atoms_per_formula_unit": 0.07}, "structure": {"cell": {"a": 9.259, "c": 22.498}, "sites": [["Ba", "6c", 0, 0, 0.2428], ["Ba", "18h", 0.1633, 0.8367, 0.093], ["Pt", "9d", 0.5, 0, 0.5], ["As", "3b", 0, 0, 0.5]], "relaxed_in": "r²SCAN+rVV10", "starting_structure": "a calculated one from the Alexandria database"}, "ground_state": {"method": "r²SCAN+rVV10", "program": "our DFT code", "energy_above_hull_meV_per_atom": 58, "magnetic_order": "none"}, "notes_on_the_results": {"notes": ["The density has maxima away from the nuclei, whose 0.07 electrons per formula unit belong to no atom."]}, "run_times": {"this_property": ["Our DFT code, r²SCAN+rVV10 single point with Bader charges (12 atoms, 243 k-points): 22 s on 16 vCPUs (AMD EPYC)."]}}